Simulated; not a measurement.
{"formula": "CsNaZn2P2", "space_group": "P-3m1", "property": "spin–orbit splittings at the band edges", "method": {"name": "r²SCAN with spin–orbit coupling", "program": "dft", "known_error": "In our tests on 11 semiconductors with no atom heavier than tellurium, r²SCAN's split-off energies were typically 5% under the measured ones (in Carrier and Wei, arXiv:cond-mat/0403409), while its gaps are usually too narrow, and its spin splittings have had only one test against measurement (Sakano et al., arXiv:1205.3005)."}, "notes": ["The bands, and so the gap, were made self-consistent with spin–orbit coupling, with no atom moved.", "The crystal has an inversion, which with time reversal keeps every level twofold, so no band's spins are split."], "structure": {"cell": {"a": 4.053, "c": 10.091}, "sites": [["Cs", "1a", 0, 0, 0], ["Na", "1b", 0, 0, 0.5], ["Zn", "2d", "1/3", "2/3", 0.2945], ["P", "2d", "1/3", "2/3", 0.7117]], "relaxed_in": "r²SCAN", "starting_structure": "a calculated one from the Open Quantum Materials Database"}, "values": {"r²SCAN_gap_without_the_coupling_eV": 0.91, "r²SCAN_gap_with_the_coupling_eV": 0.9, "valence_top_at": "Γ", "conduction_bottom_at": "M", "valence_spin_splitting_meV": 0, "valence_spin_splitting_coefficient_α_eV_Å": 0, "conduction_spin_splitting_meV": 0, "conduction_spin_splitting_coefficient_α_eV_Å": 0}, "ground_state": {"method": "r²SCAN", "program": "dft", "energy_above_hull_meV_per_atom": 0, "magnetic_order": "none"}, "notes_on_the_results": {"notes": ["Without the coupling, neither edge is a threefold level that lies clear of the other bands, so no split-off energy is given.", "The remaining notes are on the crystal's structure and ground state.", "At its size, the gap in r²SCAN is typically 20 to 40% too narrow, by our tests, and can be under half the real one."]}, "run_times": {"this_property": ["r²SCAN+SOC single point with band energies (6 atoms, 144 k-points, with a search for the band edges over many further k-points): 7 s on 16 vCPUs (Intel Xeon)."]}}